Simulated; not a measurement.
{"formula": "Sr3U4N9", "space_group": "R3", "property": "magnetic ground state among collinear orders", "method": {"name": "r²SCAN", "program": "dft", "known_error": "On compounds of Ce, Yb and the actinides in our tests, it told rightly whether a magnet has a net moment or is an antiferromagnet in 29 of 41, and gave moments to 30 of 43 that have no magnetic order. Its competing phases and elements may have used any of our builds. Put on one zero, their energies agreed within 0.13 meV per atom in nine of ten, but about one magnetic run in fifty ended in another state."}, "notes": ["The moments are spins alone, and a site's is that within a sphere whose radius is about 0.4 of its atom's shortest bond.", "A label such as U3 counts that element's sites, in the structure's order.", "The values with spin–orbit coupling rest on a further run, with no atom moved and the spins started along c. All the others leave it out. A small change in an actinide's spin doesn't show that the coupling matters little.", "A partly filled 5f shell has several states in r²SCAN, and a calculation can end in one that is up to 0.1 eV per atom above the lowest, with another gap and another ranking of the magnetic orders. An order of the 5f electrons can distort a crystal far more here than it really does: in our tests it strained a cubic one by 3.5%. In our tests against measurement, r²SCAN bound U₂N₃ too strongly, by 0.12 to 0.15 eV per atom, though it had UN's formation energy right.", "The moments on uranium are the spins alone, without the orbital moment, which opposes the spin and is usually as large or larger. The real moments on uranium, and their order, may be quite different, or they may vanish.", "r²SCAN puts the filled 5f levels of uranium too high and the empty ones too low, so the real gap may be much wider than r²SCAN's.", "With spin–orbit coupling a gap in r²SCAN is usually too narrow, so it needn't be nearer the real one than the gap without."], "caution": "Some of these results are doubtful; see the notes after them.", "values": {"magnetic_order": "ferrimagnetic", "kind_of_order_is_decided_in_this_method": false, "net_moment_μB_per_formula_unit": 1.0, "magnetisation_T": 0.044, "site_moments_μB": {"U3": 1.26, "U2": -0.67, "U4": 0.19}, "with_spin_orbit": {"sizes_of_spin_moments_μB": {"U": {"from": 0.0, "to": 1.14}}, "net_spin_moment_μB_per_formula_unit": 0.88}, "without_it_on_the_same_k_points": {"sizes_of_spin_moments_μB": {"U": {"from": 0.0, "to": 1.26}}, "net_spin_moment_μB_per_formula_unit": 1.0}, "list_of_orders": [{"order": "spins opposed in none of the U–U pairs at 3.54 Å and all at 7.71 Å", "energy_meV_per_magnetic_atom": -1.0}, {"order": "parallel spins", "energy_meV_per_magnetic_atom": 0}, {"order": "spins opposed in 1/3 of the U–U pairs at 3.54 Å and all at 7.71 Å", "energy_meV_per_magnetic_atom": 1.6}, {"order": "spins opposed in 1/3 of the U–U pairs at 3.54 Å and none at 7.71 Å", "energy_meV_per_magnetic_atom": 1.7}, {"order": "the ground state's order (spins opposed in all of the U–U pairs at 3.54 Å and all at 7.71 Å)", "energy_meV_per_magnetic_atom": 31}]}, "structure": {"cell": {"a": 6.028, "c": 25.078}, "sites": [["Sr", "3a", 0, 0, 0], ["Sr", "3a", 0, 0, 0.1637], ["Sr", "3a", 0, 0, 0.5743], ["U", "3a", 0, 0, 0.2983], ["U", "3a", 0, 0, 0.4275], ["U", "3a", 0, 0, 0.7369], ["U", "3a", 0, 0, 0.8657], ["N", "9b", 0.03, 0.5715, 0.0265], ["N", "9b", 0.1121, 0.3349, 0.9159], ["N", "9b", 0.1244, 0.7744, 0.4749]], "relaxed_in": "r²SCAN", "starting_structure": "a calculated one from the Alexandria database"}, "ground_state": {"method": "r²SCAN", "program": "dft", "energy_above_hull_meV_per_atom": 53}, "notes_on_the_results": {"notes": ["By their coarse meshes of k-points, the list's energies can be several meV off.", "The crystal's relaxation began in space group R32 with 16 atoms in the primitive cell, and didn't keep that symmetry.", "The magnetic order is undecided, since the lowest states are too close to rank with confidence. One of them has opposed spins and no net moment, and the values are for another. Spins are opposed in all of the U2–U3 pairs at 3.53 Å. The pairs that N bridges at over 140° are U–N–U at 4.36 Å (162°), all opposed.", "This is the lowest state found from nine collinear starts. The list's distances and energies, per magnetic atom, are from rougher runs with fewer k-points, on the structure relaxed from parallel spins. With the two compared states relaxed and with the full k-points, this state lies 1.8 meV per magnetic atom below parallel spins. The order that is lowest in the list ends 0.8 meV per magnetic atom above this one. The list leaves out further states, from +6.3 up. In the list, the states at 0, +1.6 and +1.7 are metals. The atoms that count as magnetic here are half of the U.", "This order ends lower than in the list, after a relaxation that shifts atoms by up to 0.20 Å."]}}